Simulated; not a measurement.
{"formula": "Ag2ZnIn2S5", "space_group": "Cm", "property": "point defect", "of": {"defect": "Sn on In's site", "site": ["In", "2a", 0.6032, 0, 0.6118]}, "method": {"name": "HSE06 supercell at one k-point, with the atoms held where r²SCAN left them after a search in PBEsol, and corrected for its size", "program": "VASP 6.6.1, with our DFT code for the band gap and the permittivities, and pydefect 0.10.1 for the correction", "known_error": "Twenty donors' levels were 0.13 eV from measured ones on average, but the eight deeper than 0.1 eV were 0.3 off and the worst 1.2."}, "notes": ["Charges from +1 to −1 were calculated, in a supercell of 50 atoms whose images lie 9.9 Å apart. There, at one mean-value k-point, away from Γ, VASP relaxed twelve defect structures with PBEsol, and then, with r²SCAN, the best at each charge that the defect held. A relaxation stops, often at its first step in the second functional, once it is predicted to gain under 4 meV more in the first or 8 meV in the second, and that gain is counted. One that runs out of steps may have up to 50 meV left. The size correction (after Kumagai and Oba) uses a static permittivity of 9.2 to 10.2 by axis. Of two sites it is on the one that is lowest at a charge of +1, by 0.32 eV in PBEsol. Its other charges were started only there, and on another site its levels may differ.", "Only the nearest neighbours are listed, so longer bonds may be left out.", "A shallow level's depth isn't the hybrid's own, since the model takes its mass and permittivity from the study in r²SCAN.", "The remaining notes are on the crystal's structure and ground state.", "r²SCAN puts Cu's and Ag's filled d levels too high, so such a compound's gap is typically 0.6 to 1.1 eV too narrow, and can close."], "structure": {"cell": {"a": 20.972, "b": 3.984, "c": 5.849, "beta": 106.12}, "sites": [["Ag", "2a", 0, 0, 0], ["Ag", "2a", 0.2118, 0, 0.206], ["Zn", "2a", 0.4117, 0, 0.4127], ["In", "2a", 0.6032, 0, 0.6118], ["In", "2a", 0.8092, 0, 0.8003], ["S", "2a", 0.1066, 0, 0.8678], ["S", "2a", 0.3167, 0, 0.067], ["S", "2a", 0.5033, 0, 0.2746], ["S", "2a", 0.7061, 0, 0.4747], ["S", "2a", 0.903, 0, 0.6209]], "relaxed_in": "r²SCAN", "starting_structure": "a calculated one, made by putting other elements into a structure from the Materials Project or the Crystallography Open Database and relaxing it with the learned potential PET-OMat"}, "values": {"host_band_gap_eV": 1.24, "stable_charges": [1, 0], "further_charges_may_be_stable": true, "transition_levels": [{"charges": "+1/0", "above_valence_band_eV": 1.22, "below_conduction_band_eV": 0.02, "kind": "shallow donor"}]}, "ground_state": {"method": "r²SCAN", "program": "our DFT code", "energy_above_hull_meV_per_atom": 21, "magnetic_order": "none"}, "notes_on_the_results": {"notes": ["VASP then ran HSE06 on four of the defect's structures and on the perfect cell, with the atoms held. Those are the states that were stable in r²SCAN or might become so, and the hybrid hasn't tested any other charge. The valence-band top is the perfect cell's highest level, moved by r²SCAN's step from its k-point to the true top, and the gap of 1.2 eV is HSE06's by our DFT code.", "As the Fermi level rises through the gap, the defect's charge goes from +1 to 0. (+1/0) is shallow: no deeper state of its electron was found, and a hydrogen-like model with a calculated band mass of 0.16 free-electron masses binds it by roughly 0.023 eV. No negative state was found to be stable in the gap (but no starting structure put a second electron into the first one's distortion).", "Counting from the valence-band top, the study from r²SCAN's energies, in the same gap, has (+1/0) at 1.11 eV. That study's energy at a charge of 0 isn't plain r²SCAN's, whose self-interaction tends to spread a carrier. The trapped electron's energy is taken from its orbital, as calculated in the same structure without that carrier. Not all of that study's levels are settled.", "At a charge of +1, it has 4 S at 2.40 to 2.45 Å, where In had 4 S at 2.45 to 2.50 Å."]}, "run_times": {"this_property": ["Our DFT code, r²SCAN single point (10 atoms, 40 k-points): 11 s on 4 vCPUs (Intel Xeon Platinum 8259CL).", "Our DFT code, HSE06 single point (10 atoms, 100 k-points): 4.2 min on 16 vCPUs (AMD EPYC).", "Our DFT code, r²SCAN single point with band energies (10 atoms, 100 k-points, bands at 4 k-points): 17 s on 4 vCPUs (AMD EPYC).", "Our DFT code, r²SCAN DFPT Γ-point phonons, permittivity and Born charges with their ground state (10 atoms, 160 k-points, further k-points of its own for the field's response): 12 min on 4 vCPUs (Intel Xeon Platinum 8124M).", "pydefect, finite-size charge corrections, 18 runs: 2 to 3 s each on 4 vCPUs, summing to 45 s.", "Its runs, timed or not, include those on the perfect crystal, and the semilocal search for the defect's structures."]}}